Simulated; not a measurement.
{"formula": "Ga3AsTeSe2", "space_group": "Cm", "property": "Seebeck coefficient against doping and temperature", "of": {"carriers": "holes"}, "method": {"name": "Boltzmann equation at a constant relaxation time, on r²SCAN's bands with spin–orbit coupling and without rVV10", "program": "The DFT code and BoltzTraP2 26.3.1", "known_error": "In our tests on 18 doped crystals with gaps under 1 eV in r²SCAN, it missed 76 measured coefficients by 24 μV/K in the median, and nine in ten by under 100."}, "notes": ["The undoped values hang on the gap, and the coefficient above all on the assumption that electrons and holes have the same relaxation time. At 300 K they hold only for a perfect crystal, since a real one's defects can outnumber so few carriers.", "Each mass is that of one parabolic band with as many holes and the same conductivity or Seebeck coefficient. Those are of the holes alone, and count the undoped crystal's own among them.", "While one sign of carrier conducts, the coefficient depends on how the relaxation time changes with energy, and not on its length. The second set of values has scattering in proportion to the density of states, which in doped crystals missed measurements by more, nearly always falling short, and sometimes had the wrong sign.", "The highest power factor is sought among the dopings of 10¹⁷ to 10²¹ per cm³ that give the coefficient the carriers' own sign, and leave the Fermi level within 0.5 eV of the gap.", "Doping only moves the Fermi level in the static crystal's bands, which is crude at 10²¹ per cm³. Phonon drag and polarons are left out, and whether the crystal can be so doped or so heated isn't calculated."], "caution": "Some of these results are doubtful; see the notes after them.", "structure": {"cell": {"a": 13.237, "b": 3.976, "c": 6.844, "beta": 98.49}, "sites": [["Ga", "2a", 0, 0, 0], ["Ga", "2a", 0.2351, 0, 0.7787], ["Ga", "2a", 0.4878, 0, 0.5057], ["As", "2a", 0.4241, 0, 0.8233], ["Te", "2a", 0.6863, 0, 0.53], ["Se", "2a", 0.1786, 0, 0.0853], ["Se", "2a", 0.9208, 0, 0.3093]], "relaxed_in": "r²SCAN+rVV10", "starting_structure": "a calculated one, made by putting other elements into a structure from the Materials Project or the Crystallography Open Database and relaxing it with the learned potential PET-OMat"}, "values": {"net_doping_per_cm3": [1e+18, 1e+19, 1e+20, 1e+21], "seebeck_coefficient_microvolt_per_K": {"300 K": [455, 264, 110, 26], "600 K": [370, 364, 185, 51], "900 K": [-103, 302, 232, 76]}, "seebeck_coefficient_with_scattering_by_density_of_states_microvolt_per_K": {"300 K": [378, 190, 51, 5], "600 K": [-283, 253, 116, 17], "900 K": [-259, -191, 142, 32]}, "seebeck_coefficient_by_axis_microvolt_per_K": {"best conducting": {"300 K": [455, 264, 110, 26], "600 K": [451, 365, 184, 52], "900 K": [19, 352, 232, 74]}, "second": {"300 K": [454, 264, 110, 24], "600 K": [254, 363, 185, 48], "900 K": [-209, 222, 232, 77]}, "third": {"300 K": [447, 259, 109, 35], "600 K": [-103, 347, 182, 66], "900 K": [-280, -19, 230, 107]}}, "conductivity_over_relaxation_time_1e18_per_ohm_m_s": {"300 K": [0.065, 0.63, 5.2, 28], "600 K": [0.063, 0.49, 4.4, 27], "900 K": [0.35, 0.48, 3.8, 25]}, "conductivity_over_relaxation_time_by_axis_1e18_per_ohm_m_s": {"best conducting": {"300 K": [0.15, 1.4, 12, 65], "600 K": [0.13, 1.1, 10, 62], "900 K": [0.54, 1.0, 8.6, 57]}, "second": {"300 K": [0.04, 0.39, 3.2, 18], "600 K": [0.044, 0.31, 2.8, 17], "900 K": [0.36, 0.33, 2.4, 16]}, "third": {"300 K": [0.0061, 0.059, 0.47, 2.5], "600 K": [0.012, 0.046, 0.4, 2.4], "900 K": [0.16, 0.077, 0.35, 2.4]}}, "undoped_seebeck_coefficient_microvolt_per_K": {"300 K": -387, "600 K": -215, "900 K": -165}, "undoped_seebeck_coefficient_with_scattering_by_density_of_states_microvolt_per_K": {"300 K": -712, "600 K": -364, "900 K": -245}, "undoped_seebeck_coefficient_by_axis_microvolt_per_K": {"best conducting": {"300 K": -142, "600 K": -76, "900 K": -66}, "second": {"300 K": -562, "600 K": -317, "900 K": -243}, "third": {"300 K": -702, "600 K": -385, "900 K": -280}}, "undoped_conductivity_over_relaxation_time_1e18_per_ohm_m_s": {"300 K": 0.00034, "600 K": 0.058, "900 K": 0.4}, "undoped_conductivity_over_relaxation_time_by_axis_1e18_per_ohm_m_s": {"best conducting": {"300 K": 0.00049, "600 K": 0.082, "900 K": 0.57}, "second": {"300 K": 0.00035, "600 K": 0.061, "900 K": 0.43}, "third": {"300 K": 0.00019, "600 K": 0.031, "900 K": 0.2}}, "undoped_carriers_of_each_sign_per_cm3": {"300 K": 1200000000000000.0, "600 K": 2.4e+17, "900 K": 1.9e+18}, "fermi_level_below_the_valence_band_top_eV": {"300 K": [-0.07, 0.0, 0.09, 0.31], "600 K": [-0.2, -0.09, 0.05, 0.3], "900 K": [-0.3, -0.19, 0.0, 0.29]}, "conductivity_mass_in_electron_masses": {"300 K": [0.44, 0.45, 0.54, 0.99], "600 K": [0.57, 0.57, 0.64, 1.0], "900 K": [0.7, 0.7, 0.75, 1.1]}, "seebeck_mass_in_electron_masses": {"300 K": [0.74, 0.76, 0.87, 0.87], "600 K": [0.86, 0.86, 0.9, 0.86], "900 K": [0.9, 0.9, 0.92, 0.87]}, "highest_power_factor_over_relaxation_time_1e10_W_per_m_K2_s": {"300 K": 6.4, "600 K": 16, "900 K": 23}, "doping_at_that_power_factor_per_cm3": {"300 K": 7e+19, "600 K": 2e+20, "900 K": 3e+20}, "seebeck_coefficient_at_that_power_factor_microvolt_per_K": {"300 K": 131, "600 K": 153, "900 K": 164}, "gap_of_these_bands_eV": 0.42}, "ground_state": {"method": "r²SCAN+rVV10", "program": "dft", "energy_above_hull_meV_per_atom": 27, "magnetic_order": "none"}, "notes_on_the_results": {"notes": ["The undoped crystal's own electrons and holes change the coefficient by 10 μV/K or more up to 10¹⁸ per cm³ at 600 K and up to 10¹⁹ at 900 K, and the second set's often at heavier doping and lower temperature too. Those values, of which some even have their sign reversed, hang on the gap, and on giving electrons and holes the same relaxation time. r²SCAN usually makes a gap too narrow. HSE06 gives these bands a gap of 0.85 eV.", "The bands have a gap of 0.42 eV, against a gap of 0.47 eV without spin–orbit coupling.", "Within 0.3 eV of their top, the valence bands have maxima at Γ (one valley).", "The sums count the calculated bands' states within 1.2 eV of the band edges, with BoltzTraP2's limit on the Fermi function's argument (fd._FD_XMAX) set to 60. For the second set, our script finds the mean squared velocity at each energy in bins of 0.005 meV, on up to eight randomly shifted k-meshes.", "BoltzTraP2 interpolated the bands from 283 k-points that symmetry leaves distinct, and misses further points near the edges by about 1 meV. As a check, the sums were repeated with those further points in the interpolation, with other random shifts. That changes the given tables of Seebeck coefficients and conductivities by 1% or less, with a coefficient's size taken as at least 86 μV/K and at most 500.", "The values without an axis are for grains of all orientations side by side. In so low a symmetry the axes are the conductivity's principal ones, which are found anew at each doping and temperature. It can conduct under 5% as well along the third as it does at best, so the coefficient there is of little use, and a few carriers of the other sign can set it.", "The remaining notes are on the crystal's structure and ground state.", "In r²SCAN+rVV10, a gap as narrow as this crystal's is often half the real one, or less."]}, "run_times": {"this_property": ["r²SCAN single point, 2 runs (7 atoms): 13 s (60 k-points) and 23 s (240 k-points) on 4 vCPUs (AMD EPYC).", "r²SCAN single point with band energies (7 atoms, 128 k-points, bands at 180 k-points): 13 s on 16 vCPUs (AMD EPYC).", "r²SCAN single point with band energies (7 atoms, 128 k-points, bands at 15 k-points): 15 s on 4 vCPUs (AMD EPYC).", "r²SCAN+SOC single point with band energies, 4 runs (7 atoms, 120 k-points): from 25 s (bands at 22 k-points) to 53 s (bands at 114 k-points) on 16 vCPUs (Intel Xeon), summing to 2.8 min.", "BoltzTraP2, band interpolation and Boltzmann transport, 2 runs (7 atoms, 12 bands): 49 s (283 irreducible k-points) and 53 s (307 irreducible k-points) on 4 vCPUs (AMD EPYC).", "BoltzTraP2, band interpolation and search for valleys (7 atoms, 12 bands, 283 irreducible k-points): 16 s on 4 vCPUs (Intel Xeon).", "Together these used 60 vCPU-minutes."]}}